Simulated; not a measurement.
{"formula": "CsC10", "space_group": "Im-3", "property": "effective masses", "method": {"name": "r²SCAN without spin–orbit coupling or phonons, as the bare bands' conductivity masses, averaged over each edge's carriers at 300 K", "program": "The DFT code and BoltzTraP2 26.3.1", "known_error": "We have no test on bands as narrow as its holes', whose masses depend strongly on the functional, and whose real carriers often hop as small polarons, while in our tests the electrons' masses of 12 semiconductors were 8% off HSE06's."}, "notes": ["The distance to the next band is the least at one k-point, among the states within 0.1 eV of the edge."], "structure": {"cell": {"a": 11.861}, "sites": [["Cs", "12e", 0.2222, 0, 0.5], ["C", "24g", 0, 0.06, 0.2937], ["C", "48h", 0.0607, 0.2185, 0.1949], ["C", "48h", 0.0984, 0.1206, 0.2559]], "relaxed_in": "r²SCAN", "starting_structure": "a measured one from the Crystallography Open Database"}, "values": {"electron_mass_mₑ": 2.9, "electron_density_of_states_mass_mₑ": 7.9, "effective_density_of_conduction_states_at_300_K_per_cm3": 5.5e+20, "conduction_bottom_at": "Γ", "distance_to_the_next_conduction_band_eV": 0.0, "hole_mass_mₑ": 4.5, "hole_density_of_states_mass_mₑ": 8.7, "effective_density_of_valence_states_at_300_K_per_cm3": 6.5e+20, "valence_top_at": "Γ", "distance_to_the_next_valence_band_eV": 0.0}, "ground_state": {"method": "r²SCAN", "program": "dft", "energy_above_hull_meV_per_atom": 249, "magnetic_order": "none"}, "notes_on_the_results": {"notes": ["Three bands meet at the conduction bottom, to within 5 meV.", "The remaining notes are on the crystal's structure and ground state.", "At its size, the gap in r²SCAN is typically 20 to 40% too narrow, by our tests, and can be under half the real one."]}, "run_times": {"this_property": ["r²SCAN single point with band energies, 7 runs (66 atoms, 3×3×3 k-mesh): from 7 s (bands at 2 k-points) to 1.8 min (bands at 320 k-points) on 16 vCPUs, summing to 5.7 min.", "BoltzTraP2, band interpolation and Boltzmann transport (66 atoms, 6 bands, 282 irreducible k-points): 3 s on 4 vCPUs (AMD EPYC).", "Together these used 92 vCPU-minutes."]}}